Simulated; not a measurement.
{"what": "The passage of one Mg atom through monolayer h-BN with a six-atom hole (one ring) whose 6 rim atoms each carry one H.", "series": ["Metals through monolayer h-BN with a six-atom hole (one ring) whose 6 rim atoms each carry one H (the metal changes)", "Mg through openings in monolayer h-BN (the opening changes)", "Mg through sheets with a six-atom hole (one ring) whose 6 rim atoms each carry one H (the sheet changes)"], "method": "Plane-wave PAW DFT in our DFT code, with a smooth cutoff about 510 eV, Gaussian smearing of 0.01 eV, a dipole correction and a search for lower electronic states at each minimum and top. Structures, and every value that names no other method, are from r²SCAN+rVV10 on Γ alone, at its own lattice constant. The values of HSE06+rVV10, rev-vdW-DF2, RPBE are single points at those structures, and not their own minima or saddles. HSE06's rVV10 has our DFT code's own fitted damping. RPBE has no dispersion. The periodic cell is neutral, with one guest, and the sheet free-standing, with no substrate, metal film or field. Energies are static, with no zero-point or thermal terms, and with collinear spin and no spin–orbit coupling.", "search": "The learned potential PET-MAD-S 1.6 proposed the structures: it dropped the atom on up to ten spots of each face (or of one, where they're alike) and put it at 16 random places in the sheet, all within 3.5 Å of the defect's middle, and relaxed 9 ways through, of which 3 had their minima relaxed in DFT. The minima and tops given here were then relaxed in r²SCAN+rVV10, with every atom free and the cell fixed, the tops by a climbing elastic band. The atom was also dropped into the widest channel in r²SCAN+rVV10 itself. The path is the lowest over all those hops, which may be joined through copies by symmetry. Hops that looked far lower than the highest weren't climbed. No path was tried on which the atom stays behind in place of one of the sheet's, so a lower route may exist.", "lab_check": "The barriers are unchecked, as we found no measured one for a metal's passage through a known opening. Against related measurements, mostly on supported sheets or bulk crystals, r²SCAN+rVV10 missed two of our marks. Taking a top under the free atom's energy plus 0.3 eV as passable, it gave 4 of 5 reported outcomes (3 of them inferred with DFT's help), but not the only one that was blocked, Au at bilayer silica. For K on graphene it gave a binding 46% (0.46 eV) stronger, and a height just over 7% lower, than those on graphite, against marks of 25% and 7%. It met our marks on 6 bond lengths in graphene's holes (1.2% off on average; 4 are EXAFS fits of N-doped carbon powders) and on adatoms' sites and magnetism (5 of 6 right, but not Co's site).", "known_errors": "The search can miss a lower path or minimum. A second one, with other random starts and twice the effort, moved 5 of 58 random cases' barriers by over 0.1 eV: one down by 0.4 eV (53%), and four up by 8 to 14%. Another learned potential led DFT to a barrier over 0.1 eV lower in 2 of 27 (by 4 to 5%), and to such a deeper minimum in 1 of 28 (by 7% of its binding). Cells about twice as large moved 10 barriers by 0.05 eV on average (1.5% of their mean, but 45% of the smallest), and their binding energies by up to 7%, though the cases that depend most on the k-mesh weren't among them. In 4 cases VASP, on the same structures, differed by up to 0.02 eV in the barrier (at most 8%) and up to 0.13 eV in the binding energy (29% of that one).", "definitions": "A minimum counts if the guest has pulled none of the sheet's atoms from its place and lies within 4.3 Å of the defect's axis, or else only where no other was found. A landing is the lowest such one that an atom dropped from that side relaxed into, which can lie within the sheet, or at which the proposed paths stopped at over 0.5 Å from the middle on that side, if the way from there has the same top. A barrier is the path's top over that landing, so it leaves out the energy to get away again afterwards. The binding energy is the free atom's and the empty sheet's, less that of the deepest minimum that counts, which needn't lie on the path. A height is over the sheet's middle plane, as that lies about the atom. The solid metal is hcp Mg.", "empty_sheet": {"cell": "B33N33H6", "unstrained_lattice_constant_A": 2.499, "faces_are_alike": true, "widest_straight_channel_radius_to_the_nuclei_A": 1.73, "buckling_A": 0.03, "cell_moment_muB": {"r²SCAN+rVV10": 0.0, "HSE06+rVV10": 0.0, "rev-vdW-DF2": 0.0, "RPBE": 0.0}, "highest_filled_and_lowest_empty_level_from_the_upper_vacuum_eV": {"r²SCAN+rVV10": [-6.09, -1.19], "HSE06+rVV10": [-6.64, -1.07]}, "about": "This is the lowest form that was found from starts near the plain cut. One whose atoms have hopped to other sites could be lower.", "largest_move_as_the_opening_relaxed_A": 0.18}, "free_atom_moment_muB": {"r²SCAN+rVV10": 0.0, "HSE06+rVV10": 0.0, "rev-vdW-DF2": 0.0, "RPBE": 0.0}, "energies": {"barrier_from_above_eV": {"r²SCAN+rVV10": 1.9, "HSE06+rVV10": 2.07, "rev-vdW-DF2": 1.91, "RPBE": 1.86}, "binding_energy_eV": {"r²SCAN+rVV10": 0.16, "HSE06+rVV10": 0.17, "rev-vdW-DF2": 0.15, "RPBE": -0.06}, "top_over_the_free_atom_eV": {"r²SCAN+rVV10": 1.74, "HSE06+rVV10": 1.9, "rev-vdW-DF2": 1.76, "RPBE": 1.93}, "deepest_minimum_over_the_solid_metal_eV": {"r²SCAN+rVV10": 1.65}, "top_over_the_solid_metal_eV": {"r²SCAN+rVV10": 3.55}, "deepest_minimum_over_an_adatom_on_the_perfect_sheet_eV": {"r²SCAN+rVV10": -0.02, "HSE06+rVV10": -0.01, "rev-vdW-DF2": 0.0, "RPBE": 0.01}, "top_over_an_adatom_on_the_perfect_sheet_eV": {"r²SCAN+rVV10": 1.88, "HSE06+rVV10": 2.06, "rev-vdW-DF2": 1.91, "RPBE": 1.87}}, "agreement": {"barrier_from_above": "The 4 functionals span 0.21 eV (11% of r²SCAN+rVV10's value), and agree on the sign.", "binding_energy": "The 4 functionals span 0.23 eV (144% of r²SCAN+rVV10's value), and differ in sign.", "top_over_the_free_atom": "The 4 functionals span 0.19 eV (11% of r²SCAN+rVV10's value), and agree on the sign."}, "rates": {"about": "log₁₀ of the passages a second of an atom at the upper landing, by Arrhenius's law with an assumed, and not calculated, attempt frequency of 10¹³ per second. It leaves out getting away on the far side, and the atom's leaving by easier ways.", "at_100_C": {"r²SCAN+rVV10": -12.7, "HSE06+rVV10": -15.0, "rev-vdW-DF2": -12.8, "RPBE": -12.1, "spread_in_decades": 2.8}, "at_400_C": {"r²SCAN+rVV10": -1.2, "HSE06+rVV10": -2.5, "rev-vdW-DF2": -1.3, "RPBE": -0.9, "spread_in_decades": 1.6}}, "landing_from_above": {"height_A": 2.99, "nearest_neighbours_A": {"H": [3.53, 3.53, 3.54, 3.57, 3.6, 3.6], "N": [4.08], "B": [4.12, 4.15]}, "guest_hirshfeld_moment_muB": 0.0, "guest_bader_charge_e": 0.08, "largest_move_of_a_sheet_atom_A": 0.22, "cell_moment_muB": {"r²SCAN+rVV10": 0.0, "HSE06+rVV10": 0.0, "rev-vdW-DF2": 0.0, "RPBE": 0.0}, "highest_filled_and_lowest_empty_level_from_the_upper_vacuum_eV": {"r²SCAN+rVV10": [-4.79, -1.53], "HSE06+rVV10": [-5.02, -1.4]}}, "top_of_the_path": {"height_A": 0.04, "nearest_neighbours_A": {"H": [2.19, 2.21], "N": [2.22], "B": [2.44]}, "guest_hirshfeld_moment_muB": 0.13, "guest_bader_charge_e": 0.88, "largest_move_of_a_sheet_atom_A": 1.81, "cell_moment_muB": {"r²SCAN+rVV10": 0.0, "HSE06+rVV10": 0.0, "rev-vdW-DF2": 0.0, "RPBE": 0.0}, "highest_filled_and_lowest_empty_level_from_the_upper_vacuum_eV": {"r²SCAN+rVV10": [-3.7, -2.23], "HSE06+rVV10": [-3.9, -2.06]}, "energy_of_bending_the_sheet_alone_eV": 1.84}, "path": {"about": "From above to below, in r²SCAN+rVV10. Energies count from the landing from above, and the images' include the smearing's entropy.", "steps": [{"minimum_eV": 0.0, "height_A": 2.99, "nearest_neighbours_A": {"H": [3.53, 3.53, 3.54, 3.57, 3.6, 3.6], "N": [4.08], "B": [4.12, 4.15]}}, {"hop": "climbed", "top_eV": 1.9, "images_height_A": [2.99, 3.17, 3.02, 1.88, 0.04, -1.28, -2.99, -3.04, -2.99], "images_eV": [0.0, 0.01, 0.06, 0.96, 1.92, 1.36, 0.03, 0.01, 0.0], "images_cell_moment_muB": [0, 0, 0, 0, 0, 0, 0, 0, 0]}, {"minimum_eV": 0.0, "height_A": -2.99, "nearest_neighbours_A": {"H": [3.53, 3.53, 3.54, 3.57, 3.6, 3.6], "N": [4.08], "B": [4.12, 4.15]}}], "crosses_this_far_from_the_axis_A": 0.9}, "structures": {"about": "Cartesian positions in Å, from r²SCAN+rVV10, of the guest and of 24 of the sheet's atoms about its way.", "cell": [[14.996, 0.0, 0.0], [-7.498, 12.987, 0.0], [0.0, 0.0, 14.0]], "empty": ["B -1.25 3.62 0.00", "N 0.00 2.95 0.00", "B 2.51 -2.89 0.01", "N 2.56 -1.48 0.01", "B 2.53 1.46 0.01", "N 3.75 0.73 0.01", "B 1.25 3.62 0.00", "N 2.51 2.89 0.01", "B 3.76 -0.72 0.01", "N -3.75 0.73 -0.01", "B -2.51 -2.89 -0.01", "N -1.25 -3.62 -0.01", "B -3.76 -0.72 -0.01", "N -2.56 -1.48 -0.02", "B -2.53 1.46 -0.01", "N -2.51 2.89 0.00", "B 0.00 -2.92 0.00", "N 1.25 -3.62 0.00", "H 0.00 -1.73 -0.01", "H -1.69 -0.97 -0.02", "H -1.50 0.86 -0.01", "H 0.00 1.95 0.01", "H 1.50 0.86 0.01", "H 1.69 -0.97 0.02"], "landing_from_above": ["Mg -0.21 -0.16 2.93", "B -1.25 3.62 0.01", "N 0.00 2.95 0.02", "B 2.51 -2.89 -0.02", "N 2.56 -1.48 0.00", "B 2.53 1.46 0.01", "N 3.75 0.73 0.03", "B 1.25 3.62 0.04", "N 2.51 2.89 0.04", "B 3.76 -0.72 0.02", "N -3.75 0.73 -0.07", "B -2.51 -2.89 -0.09", "N -1.25 -3.62 -0.09", "B -3.76 -0.72 -0.08", "N -2.56 -1.48 -0.14", "B -2.53 1.46 -0.10", "N -2.51 2.89 -0.02", "B 0.00 -2.92 -0.12", "N 1.25 -3.62 -0.05", "H 0.00 -1.73 -0.22", "H -1.69 -0.97 -0.18", "H -1.50 0.87 -0.19", "H 0.00 1.95 0.01", "H 1.50 0.86 -0.04", "H 1.68 -0.97 -0.02"], "top_of_the_path": ["Mg -0.57 -0.64 -0.05", "B -1.24 3.62 -0.26", "N 0.01 2.95 -0.15", "B 2.53 -2.90 0.45", "N 2.61 -1.49 0.66", "B 2.56 1.50 0.50", "N 3.78 0.74 0.43", "B 1.26 3.62 0.02", "N 2.52 2.90 0.20", "B 3.79 -0.72 0.48", "N -3.78 0.74 -0.56", "B -2.50 -2.92 -0.25", "N -1.26 -3.58 0.03", "B -3.79 -0.71 -0.50", "N -2.54 -1.48 -0.64", "B -2.58 1.51 -0.71", "N -2.51 2.91 -0.41", "B -0.03 -2.93 0.60", "N 1.27 -3.60 0.38", "H -0.19 -2.38 1.67", "H -2.07 -1.32 -1.53", "H -1.59 0.97 -1.12", "H 0.03 1.94 -0.16", "H 1.55 0.95 0.83", "H 1.72 -1.00 0.71"]}, "run_times": ["relaxation with r²SCAN+rVV10 in our DFT code (2 atoms): 4 s on 8 vCPUs (AMD EPYC).", "starting structures, relaxed by the learned potential PET-MAD-S 1.6 (72 atoms): 82 s on 4 vCPUs (AMD EPYC).", "r²SCAN+rVV10 relaxations in our DFT code, with searches for lower electronic states, 9 runs (72 to 73 atoms): 33 to 175 s each on 16 vCPUs (AMD EPYC).", "a search for resting places and paths, by the learned potential PET-MAD-S 1.6 (73 atoms): 750 s on 8 vCPUs (Intel Xeon).", "r²SCAN+rVV10 climbing elastic band in our DFT code, with a search for lower electronic states at its top, 3 runs (73 atoms): 356 to 711 s each on 16 vCPUs (AMD EPYC, Intel Xeon).", "single points in our DFT code, with searches for lower electronic states, by r²SCAN+rVV10, rev-vdW-DF2, RPBE, 4 runs (1 to 73 atoms): 58 to 126 s each on 16 vCPUs (AMD EPYC).", "HSE06+rVV10 single point in our DFT code, started from r²SCAN+rVV10's, with searches for lower electronic states, 4 runs (1 to 73 atoms): 15 to 23 s each on one H200.", "single points in our DFT code, with searches for lower electronic states, by r²SCAN+rVV10 (72 atoms): 46 s on 16 vCPUs (Intel Xeon).", "r²SCAN+rVV10 relaxation of the solid metal in our DFT code (2 atoms): 10 s on 8 vCPUs (AMD EPYC)."]}